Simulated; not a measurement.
{"formula": "Gd3Fe5O12", "space_group": "Ia-3d", "property": "relaxed structure and formation energy", "method": {"name": "r²SCAN+U (U = 2.5 eV on Fe)", "program": "dft", "known_error": "On oxides and halides with a U in our tests, it missed measured formation enthalpies by 0.03 eV per atom and volumes by 1% on average. Its competing phases and elements may have used any of our builds. Put on one zero, their energies agreed within 0.13 meV per atom in nine of ten, but about one magnetic run in fifty ended in another state."}, "notes": ["A learned potential took the relaxation's first steps, and DFT finished it. No distortion of lower symmetry was looked for, except any that an order of spins or orbitals brings, so the crystal may be unstable against one.", "The hull is built from a list of measured and predicted phases of these elements, in the same method. Most of those were relaxed by a learned potential and then loosely by DFT, which in a few left the potential's cell as it was.", "The energies of the metals with a U, and of O₂, F₂ and Cl₂, each have a shift that is fitted to measured formation enthalpies.", "A label such as Fe1 counts that element's sites, in the structure's order.", "The formation energy is relative to ferromagnetic hcp Gd, Fe's fitted energy and O₂'s fitted energy.", "Our list of phases has no other structure of this formula, so none was compared.", "In our tests on oxides, the gap in r²SCAN with a U missed measured ones by 0.5 eV on average, and was about as often too wide as too narrow.", "r²SCAN+U can choose the wrong magnetic order, or give one to a crystal that really has none."], "structure": {"cell": {"a": 12.48}, "sites": [["Gd", "24c", 0.125, 0, 0.25], ["Fe", "16a", 0, 0, 0], ["Fe", "24d", 0.375, 0, 0.25], ["O", "96h", 0.0278, 0.0556, 0.65]], "relaxed_in": "r²SCAN+U (U = 2.5 eV on Fe)", "before_relaxation": {"source": "a measured one from the Crystallography Open Database", "space_group": "Ia-3d", "cell": {"a": 12.47}, "sites": [["Gd", "24c", 0.125, 0, 0.25], ["Fe", "16a", 0, 0, 0], ["Fe", "24d", 0.375, 0, 0.25], ["O", "96h", 0.0269, 0.055, 0.6478]]}}, "values": {"formation_energy_eV_per_atom": -2.545, "energy_above_hull_meV_per_atom": 0, "band_gap_eV": 2.2, "gap_is_direct": false, "least_direct_gap_eV": 2.23, "density_g_per_cm3": 6.44, "volume_Å3_per_atom": 12.15, "magnetic_order": "ferrimagnetic", "kind_of_order_is_decided_in_this_method": true, "net_moment_μB_per_formula_unit": 16.0, "dimensions_of_bonding": 3, "is_polar": false, "nearest_neighbours_Å": {"Fe–O": 1.87, "Gd–O": 2.38}, "neighbours": {"Gd": "8 O (4 at 2.38 and 4 at 2.47 Å)", "Fe1": "6 O at 2.03 Å [FeO₆ octahedron, angles 84 to 96°]", "Fe2": "4 O at 1.87 Å [FeO₄ tetrahedron, angles 99 to 115°]", "O": "2 Fe at 1.87 and 2.03 Å (127° apart) and 2 Gd at 2.38 and 2.47 Å"}, "shortest_distances_of_other_pairs_Å": {"Gd–Fe": 3.12, "Fe–Fe": 3.49, "Gd–Gd": 3.82}, "lowest_mixture_of_other_formulas": [{"formula": "GdFeO3", "space_group": "Pnma", "share_of_atoms": 0.75, "formation_energy_eV_per_atom": -2.815, "structure_is_from": "the Materials Project"}, {"formula": "Fe2O3", "space_group": "R-3c", "share_of_atoms": 0.25, "formation_energy_eV_per_atom": -1.703, "structure_is_from": "the Materials Project"}], "energy_above_that_mixture_meV_per_atom": -8}, "measured": ["Measured at an unlisted temperature: a = 12.470 Å (Weidenborner, Acta Crystallographica 14, 1051, 1961; COD 2310508). The relaxed volume is 0.2% larger. In the measured cell, the relaxed fractional coordinates put every atom within 0.04 Å of its measured place.", "The measured magnetic order is ferrimagnetic (quoted by Soares et al., ACS Applied Nano Materials, 2025).", "The measured Debye temperature is 491 K (quoted by Tachibana et al., Journal of Physics: Condensed Matter, 2025).", "A real order can be non-collinear, or repeat over a longer distance than any of the few arrangements that are calculated.", "Measured: density 6.44 g/cm³ (garnet).", "Measured: density 6.436 g/cm³ (garnet, theoretical density from lattice constant).", "Measured: density 6.436 g/cm³ (garnet).", "Measured: saturation moment per atom 0.8 μB (garnet).", "Measured: saturation moment per atom 0.8 μB (garnet, 0 K).", "Measured: volume 12.12 Å³/atom (diffraction)."], "notes_on_the_results": {"notes": ["Through its 8 O, Gd shares edges with 4 Gd and 6 Fe, and corners with 4 Fe. Through its 6 O, Fe1 shares edges with 6 Gd, and corners with 6 Fe (Fe–O–Fe 127°). Through its 4 O, Fe2 shares edges with 2 Gd, and corners with 4 Gd and 4 Fe (Fe–O–Fe 127°).", "The relaxed crystal is itself among the listed phases, one from the Materials Project, and the Materials Project or the COD lists a sample in its space group.", "Occupations of the d shells' natural orbitals, out of 1 for each spin, with U = 2.5 eV on Fe: Fe1, majority 1.00 × 3, 0.99 × 2 and minority 0.27 × 2, 0.09 × 3; Fe2, majority 1.00, 0.99 × 4 and minority 0.23 × 2, 0.19, 0.14, 0.12.", "The band gap runs from the top of the valence bands at Γ in the minority spin to the bottom of the conduction bands at Γ in the other. The least direct gap within one spin lies at Γ."]}, "run_times": {"relaxation_and_ground_state": ["The learned potential PET-OMat, first guess at the structure, which DFT may not use (80 atoms): 14 s on 4 vCPUs (Intel Xeon).", "r²SCAN+U single point, 60 runs (spin-polarised): from 18 s (80 atoms, 2×2×2 k-mesh, light settings) to 76 s (80 atoms, 4×4×4 k-mesh) on 16 vCPUs, summing to 35 min.", "r²SCAN+U single point, 16 runs (80 atoms, 2×2×2 k-mesh, spin-polarised, light settings): 44 s to 9.9 min each on 4 vCPUs, summing to 37 min.", "r²SCAN+U single point, 7 runs (80 atoms, spin-polarised): from 4 s (2×2×2 k-mesh, light settings) to 4 s (4×4×4 k-mesh) on one H100 GPU, summing to 27 s.", "r²SCAN+U relaxation, 2 runs (80 atoms, 3×3×3 k-mesh, spin-polarised, 5 steps): 71 s to 2.1 min each on 16 vCPUs.", "r²SCAN+U single point (80 atoms, 3×3×3 k-mesh, spin-polarised): 4.6 min on 16 vCPUs (AMD EPYC).", "r²SCAN+U single point with band energies (80 atoms, 4×4×4 k-mesh, bands at 8 k-points, spin-polarised): 64 s on 16 vCPUs (AMD EPYC).", "r²SCAN+U single point with band energies (80 atoms, 4×4×4 k-mesh, bands at 8 k-points, spin-polarised): 5 s on one H100 GPU.", "r²SCAN+U single point with band energies (80 atoms, 4×4×4 k-mesh, bands at 2 k-points, spin-polarised): 3.2 min on 4 vCPUs (Intel Xeon 6975P-C).", "Together these used 14 vCPU-hours and 32 s of an H100."]}}